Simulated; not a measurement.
{"formula": "Sc2MgS", "space_group": "R3m", "property": "electric field gradients and quadrupole couplings", "method": {"name": "r²SCAN", "program": "dft", "known_error": "In our tests on 74 crystals, none a known magnet or with a U, 83 quadrupole couplings lay typically 10% from the measured ones, but small ones can be far off, and in four salts with nearly degenerate d orbitals Fe's Mössbauer splittings were mostly 1.6 to 3 times too large."}, "notes": ["The gradients are for atoms at rest. Vzz is the tensor's principal value of largest size. A coupling is the size of eQVzz/h, for the isotope's tabulated quadrupole moment Q (Stone, IAEA, INDC(NDS)-0833, 2021). A site's number counts its element's sites in the structure's order.", "The gradients are those of the magnetic state, whose order, uneven filling of the orbitals or slight distortion can give a site a gradient or an asymmetry that the structure's symmetry forbids. Where it makes a site's atoms differ, the largest is given. An NQR line leaves out the hyperfine field of that order, which would split it."], "caution": "Some of these results are doubtful; see the notes after them.", "structure": {"cell": {"a": 3.516, "c": 24.49}, "sites": [["Sc", "3a", 0, 0, 0], ["Sc", "3a", 0, 0, 0.2109], ["Mg", "3a", 0, 0, 0.4375], ["S", "3a", 0, 0, 0.6059]], "relaxed_in": "r²SCAN", "starting_structure": "a calculated one from the Alexandria database"}, "values": {"sites": {"Sc1": {"Vzz_1e21_V_per_m2": 0.62, "asymmetry": 0.0, "Vzz_axis": "along c", "isotope": "45Sc", "quadrupole_coupling_size_MHz": 3.3, "highest_NQR_line_MHz": 0.708}, "Sc2": {"Vzz_1e21_V_per_m2": -0.06, "asymmetry": 0.0, "Vzz_axis": "along c", "isotope": "45Sc", "quadrupole_coupling_size_MHz": 0.317, "highest_NQR_line_MHz": 0.068}, "Mg": {"Vzz_1e21_V_per_m2": -1.71, "asymmetry": 0.0, "isotope": "25Mg", "quadrupole_coupling_size_MHz": 8.24, "highest_NQR_line_MHz": 2.47}, "S": {"Vzz_1e21_V_per_m2": 1.14, "asymmetry": 0.0, "isotope": "33S", "quadrupole_coupling_size_MHz": 1.91, "highest_NQR_line_MHz": 0.954}}}, "ground_state": {"method": "r²SCAN", "program": "dft", "energy_above_hull_meV_per_atom": 77, "magnetic_order": "antiferromagnetic", "kind_of_order_is_decided_in_this_method": false}, "notes_on_the_results": {"notes": ["At Mg and S, a coarser mesh of k-points may change the gradient by up to a quarter, or by 0.04 × 10²¹ V/m² where it is small.", "The remaining notes are on the crystal's structure and ground state.", "Another structure of this formula, one from Alexandria in space group R-3m, lies 40 meV per atom below the crystal.", "The magnetic order is undecided, since the lowest states are too close to rank with confidence. DFT often gives a metal weak moments that the real one lacks, so this one's may not be real."]}, "run_times": {"this_property": ["r²SCAN single point with electric field gradients, 2 runs (8 atoms, spin-polarised): 36 s (1,323 k-points) and 96 s (2,704 k-points) on 16 vCPUs (AMD EPYC)."]}}